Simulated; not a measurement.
{"reaction": "Al(NMe2)3 + H2O → Al(NMe2)2(OH) + HNMe2", "what": "Exchange of NMe2 in tris(dimethylamido)aluminium with H2O, in the gas", "ligands": {"NMe2": "dimethylamido", "OH": "hydroxo"}, "about": "Each species is calculated as one uncharged molecule in vacuum, in its lowest form found, whatever its form in a real solid, liquid or vapour. Molecules are chosen to fill series, and some have never been made.", "series": ["Exchange of NMe2 in M(NMe2)3 with H2O, in the gas", "Exchange of X in AlX3 with H2O, in the gas", "Exchange of NMe2 in Al(NMe2)3 with a co-reactant, in the gas"], "method": {"program": "The DFT code, in Gaussian basis sets, with all electrons and scalar relativity (X2C).", "structures": "Shapes, conformers and spins were searched with the learned potential OrbMol-v2. The lowest few of each spin were then relaxed in PBE0-D3(BJ), which also gave the harmonic vibrations. That used x2c-TZVPPall on C and H, and the energies' basis on other atoms.", "energies": "Single points on those structures, each with a search for lower electronic states, in x2c-TZVPPall (quadruple zeta from K on) with added diffuse functions, and with no counterpoise correction. Open shells are unrestricted, and so is a singlet where that lowers it. Each species has the spin that is lowest in ωB97M-V, which is the main method. ωB97M(2) is a double hybrid.", "CCSD(T)": "On restricted Hartree–Fock orbitals, in x2c-TZVPPall, plus MP2's change on going to x2c-QZVPPall with added diffuse functions. Hf to Hg instead have cc-pwCVTZ-PP and cc-pwCVQZ-PP, with core potentials. The valence is correlated, with any shells just under it, and the rest is frozen. It isn't extrapolated to a complete basis.", "thermal_terms": "An ideal gas at 1 bar, of rigid rotors with PBE0-D3(BJ)'s unscaled harmonic vibrations. The entropy of modes under about 100 cm⁻¹ is damped by Grimme's formula. Only one conformer counts, so entropies and free energies of floppy molecules are rough. All the methods share these terms, and the spin–orbit shift.", "charges_and_bond_orders": "Intrinsic charges and spin populations come from the DFT code's own form of intrinsic atomic orbitals, and bond orders are Wiberg–Mayer indices in similar orbitals.", "spin_orbit_coupling": "Only degenerate radicals' first-order lowering is counted, from their PBE0 orbitals, or for a free atom from the DFT code's built-in PBE atom."}, "check_against_measurements": "This reaction counts as unchecked, as the check had too few cases like it. On 30 measured exchange enthalpies (nearly all the mean, per ligand, of replacing all of a centre's halides, methyls or hydrides with HF or water), ωB97M-V is off by a mean of 5 kJ/mol (11%), and passes the marks that were set beforehand.", "check_of_the_search": "Of 139 random reactions that were searched again, with 2.5 times the effort and other random starts, 0 of 263 species and 2 of 32 saddles came out over 4 kJ/mol lower. The largest fall in a barrier was 41 kJ/mol (13%). The reaction enthalpies moved by a mean of 0.1 kJ/mol (0.04%). That leaves out 1 whose repeat hadn't ended.", "products_less_reactants": {"enthalpy_at_298_K_kJ_per_mol": {"ωB97M-V": -48.1, "PBE0-D3(BJ)": -45.4, "r²SCAN-D4": -49.9, "ωB97M(2)": -48.2, "CCSD(T)": -47.9}, "agreement": "The 5 values agree on its sign. They span 4 kJ/mol, or 9% of ωB97M-V's.", "its_parts_kJ_per_mol": {"ωB97M-V electronic energy": -50.7, "spin–orbit shift": 0.0, "PBE0-D3(BJ) zero-point energy": 6.3, "heating to 298 K": -3.6}, "PBE0-D3(BJ)_entropy_at_298_K_J_per_mol_K": 42, "ωB97M-V_Gibbs_energy_at_1_bar_kJ_per_mol": {"298 K": -61, "500 K": -70, "700 K": -79}, "D3(BJ)_dispersion's_part_of_PBE0's_value_kJ_per_mol": 10.1}, "barrier": {"path": "One step, in the reactant's spin, in which one molecule of the co-reactant binds to the centre, and passes a hydrogen to the leaving ligand's donor atom. No other mechanism was searched, and one may be faster. Any complex of the two reactants isn't calculated here. Where a Lewis acid meets a base such as NH3 or H2O, the barrier from their complex can be higher by 100 kJ/mol or more.", "search": "It's the lowest found in 32 tries with the learned potential OrbMol-v2, refined in PBE0-D3(BJ). Only the potential's own saddle, which lies close by, was followed downhill to both sides.", "check_against_measurements": "This kind of step is unchecked, as the check had no such case. A check on 9 measured activation energies (of β-hydride elimination from alkyls of B, Al and Ga, and of the decay of SiH4, Si2H6 and GeH4) missed its marks, as only 5 gave a saddle in PBE0. With ωB97M-V added for such saddles, 9 of the same cases give one, and ωB97M-V is off by a mean of 10 kJ/mol (6.3%), and most on Si2H6, whose saddle lies under its products. Its changes between like molecules are 83% off, and too few are clear for a verdict.", "notes": ["The saddle lies below the separate reactants, which first bind to each other.", "In enthalpy the saddle lies below the separate products, so parting those takes more than this barrier."], "from_the_separate_reactants_to_the_saddle_without_tunnelling": {"enthalpy_at_298_K_kJ_per_mol": {"ωB97M-V": -48.6, "PBE0-D3(BJ)": -55.5, "r²SCAN-D4": -59.4, "ωB97M(2)": -45.5, "CCSD(T)": -45.9}, "agreement": "The 5 values agree on its sign. They span 14 kJ/mol, or 29% of ωB97M-V's.", "its_parts_kJ_per_mol": {"ωB97M-V electronic energy": -45.1, "spin–orbit shift": 0.0, "PBE0-D3(BJ) zero-point energy": 1.8, "heating to 298 K": -5.3}, "PBE0-D3(BJ)_entropy_at_298_K_J_per_mol_K": -143, "ωB97M-V_Gibbs_energy_at_1_bar_kJ_per_mol": {"298 K": -6, "500 K": 24, "700 K": 54}, "D3(BJ)_dispersion's_part_of_PBE0's_value_kJ_per_mol": -10.7}, "saddle_in_PBE0-D3(BJ)": {"imaginary_wavenumber_cm⁻¹": 388, "breaking": [{"bond": "O–H", "length_Å": 1.079, "order": 0.55}, {"bond": "Al–N", "length_Å": 1.897, "order": 0.57}], "forming": [{"bond": "N–H", "length_Å": 1.54, "order": 0.26}, {"bond": "Al–O", "length_Å": 1.956, "order": 0.36}], "moving_hydrogen's_intrinsic_charge_e": 0.37, "centre's_intrinsic_charge_e": 1.22, "atoms_Å": "Al 0.000 0.000 0.000; C 1.152 2.602 -0.546; N 0.797 1.651 0.488; C 0.500 2.321 1.736; H 1.369 2.086 -1.483; H 0.341 3.317 -0.742; H 2.038 3.185 -0.264; H 1.357 2.912 2.083; H 0.254 1.596 2.516; H -0.351 3.011 1.648; C -1.800 -1.933 0.940; N -1.387 -0.554 0.990; C -2.318 0.256 1.725; H -1.107 -2.528 0.338; H -2.799 -2.052 0.493; H -1.845 -2.388 1.941; H -2.391 -0.047 2.782; H -2.029 1.308 1.706; H -3.336 0.191 1.309; C -1.174 -0.677 -2.480; N 0.033 -0.471 -1.724; C 1.211 -0.607 -2.535; H -1.199 -1.675 -2.945; H -1.288 0.056 -3.295; H -2.052 -0.593 -1.835; H 2.117 -0.489 -1.936; H 1.266 -1.597 -3.012; H 1.249 0.137 -3.348; O 1.720 -0.601 0.711; H 1.739 0.474 0.804; H 1.729 -1.029 1.569"}}, "rates": {"method": "Transition-state theory for this one path, with no tunnelling or recrossing, for a free precursor molecule in 100 Pa of the co-reactant. It's capped where the step or its reverse would outrun the collisions of hard spheres 5 Å across. Where the two bind by over about 90 kJ/mol, most of the precursor can be held as their complex, and reacts more slowly than this. It's the forward rate alone, in the high-pressure limit, so a small molecule at a reactor's pressure can be far slower, and a surface far faster. The rates aren't checked against measurements, and an error of 10 kJ/mol changes one 8-fold at 300 °C. The methods share their entropies, whose error can be tenfold too, and isn't in the spread.", "200 °C": "In every method it's at the cap that the reactants' meeting sets, 10^7.0 per s, so the energies don't limit it.", "300 °C": {"log10_of_the_rate_per_s": {"ωB97M-V": 6.9, "PBE0-D3(BJ)": 6.9, "r²SCAN-D4": 6.9, "ωB97M(2)": 6.6, "CCSD(T)": 6.6}, "spread_across_methods_in_powers_of_ten": 0.3, "at the cap that the reactants' meeting sets": ["PBE0-D3(BJ)", "r²SCAN-D4"], "in_ωB97M-V": {"set_by": "the saddle", "ΔH_kJ_per_mol": -49, "log10_of_the_prefactor_of_exp(−ΔH/RT)_per_s": 2.5}}, "400 °C": {"log10_of_the_rate_per_s": {"ωB97M-V": 6.3, "PBE0-D3(BJ)": 6.8, "r²SCAN-D4": 6.9, "ωB97M(2)": 6.0, "CCSD(T)": 6.1}, "spread_across_methods_in_powers_of_ten": 0.9, "at the cap that the reactants' meeting sets": ["r²SCAN-D4"], "in_ωB97M-V": {"set_by": "the saddle", "ΔH_kJ_per_mol": -48, "log10_of_the_prefactor_of_exp(−ΔH/RT)_per_s": 2.5}}}, "species": [{"species": "Al(NMe2)3", "name": "tris(dimethylamido)aluminium", "formula": "C6H18AlN3", "spin": "singlet", "starts_relaxed": {"by the learned potential": 32, "by DFT, until clearly higher": 1}, "in_PBE0-D3(BJ)": {"bonds_to_the_centre": [{"ligand": "NMe2", "count": 3, "distances_Å": {"Al–N": 1.777}, "bond_order": 0.85, "relaxed_force_constant_N_per_m": 375, "ligand's_intrinsic_charge_e": -0.4}], "angles_degrees": {"N–Al–N": [120]}, "centre's_charge_e": {"intrinsic": 1.19, "Bader": 2.43}, "dipole_moment_D": 0.0, "highest_filled_level_eV": -5.92, "orbital_gap_eV": 5.6, "zero_point_energy_kJ_per_mol": 648.9, "entropy_at_298_K_J_per_mol_K": 486, "strongest_harmonic_infrared_bands_[cm⁻¹,km/mol]": [[1029, 400], [1231, 190], [1321, 187], [2967, 694], [2996, 330]], "atoms_Å": "Al 0.000 0.000 0.000; C 1.503 2.391 -0.331; N 0.896 1.431 0.555; C 1.099 1.763 1.941; H 1.321 2.129 -1.375; H 1.102 3.402 -0.168; H 2.592 2.452 -0.187; H 2.169 1.818 2.192; H 0.647 1.013 2.593; H 0.659 2.738 2.199; C -1.662 -2.085 0.988; N -1.279 -0.697 1.018; C -2.052 0.061 1.967; H -1.052 -2.644 0.276; H -2.716 -2.215 0.698; H -1.541 -2.561 1.972; H -1.926 -0.313 2.994; H -1.758 1.113 1.960; H -3.127 0.018 1.740; C -0.565 -1.472 -2.366; N 0.383 -0.734 -1.573; C 1.678 -0.660 -2.200; H -0.244 -2.512 -2.528; H -0.702 -1.020 -3.359; H -1.543 -1.499 -1.881; H 2.385 -0.112 -1.574; H 2.099 -1.660 -2.377; H 1.634 -0.153 -3.176"}}, {"species": "H2O", "name": "water", "formula": "H2O", "smiles": "O", "spin": "singlet"}, {"species": "Al(NMe2)2(OH)", "name": "bis(dimethylamido)(hydroxo)aluminium", "formula": "C4H13AlN2O", "spin": "singlet", "starts_relaxed": {"by the learned potential": 32, "by DFT, until clearly higher": 1}, "in_PBE0-D3(BJ)": {"bonds_to_the_centre": [{"ligand": "NMe2", "count": 2, "distances_Å": {"Al–N": 1.768}, "bond_order": 0.86, "relaxed_force_constant_N_per_m": 391, "ligand's_intrinsic_charge_e": -0.39}, {"ligand": "OH", "count": 1, "distances_Å": {"Al–O": 1.701}, "bond_order": 0.79, "relaxed_force_constant_N_per_m": 385, "ligand's_intrinsic_charge_e": -0.51}], "angles_degrees": {"N–Al–N": [123], "N–Al–O": [116, 121]}, "centre's_charge_e": {"intrinsic": 1.31, "Bader": 2.46}, "dipole_moment_D": 1.32, "highest_filled_level_eV": -5.97, "orbital_gap_eV": 5.5, "zero_point_energy_kJ_per_mol": 468.8, "entropy_at_298_K_J_per_mol_K": 445, "strongest_harmonic_infrared_bands_[cm⁻¹,km/mol]": [[611, 155], [1032, 271], [1227, 154], [2972, 376], [3003, 209]], "atoms_Å": "Al 0.000 0.000 0.000; C 1.766 -2.055 0.917; N 0.580 -1.259 1.098; C -0.155 -1.635 2.283; H 1.526 -3.127 0.887; H 2.269 -1.808 -0.019; H 2.488 -1.910 1.734; H -1.067 -1.043 2.377; H 0.442 -1.487 3.194; H -0.447 -2.694 2.255; C 2.473 0.830 -1.173; N 1.033 0.779 -1.214; C 0.502 1.467 -2.365; H 2.929 0.316 -2.031; H 2.857 0.365 -0.263; H 2.836 1.867 -1.188; H -0.589 1.418 -2.383; H 0.864 1.026 -3.305; H 0.788 2.528 -2.374; O -1.638 0.428 0.167; H -2.019 1.226 -0.187"}}, {"species": "HNMe2", "name": "dimethylamine", "formula": "C2H7N", "smiles": "CNC", "spin": "singlet"}], "run_times": ["search over shapes, conformers and spins, with the learned potential OrbMol-v2, 4 runs (3 to 28 atoms): 13 to 255 s each on 4 vCPUs (AMD EPYC).", "PBE0-D3(BJ) relaxations and vibrations, in the DFT code (28 atoms): 111 s on 16 vCPUs (AMD EPYC).", "single points in four functionals, with PBE0's charges and bond orders, in the DFT code, 2 runs (28 to 31 atoms): 92 to 126 s each on 16 vCPUs (AMD EPYC).", "PBE0-D3(BJ) relaxations and vibrations, in the DFT code, 2 runs (3 to 10 atoms): 7 to 17 s each on 4 vCPUs (AMD EPYC).", "single points in four functionals, with PBE0's charges and bond orders, in the DFT code, 2 runs (3 to 10 atoms): 13 to 28 s each on 4 vCPUs (AMD EPYC).", "PBE0-D3(BJ) relaxations and vibrations, in the DFT code (21 atoms): 115 s on 8 vCPUs (AMD EPYC).", "single points in four functionals, with PBE0's charges and bond orders, in the DFT code (21 atoms): 133 s on 8 vCPUs (Intel Xeon).", "CCSD(T) in a triple-zeta basis, and MP2 in a quadruple-zeta one, in the DFT code, 2 runs (28 to 31 atoms): 30 to 44 s each on one H200.", "CCSD(T) in a triple-zeta basis, and MP2 in a quadruple-zeta one, in the DFT code (3 atoms): 3 s on 4 vCPUs (AMD EPYC).", "CCSD(T) in a triple-zeta basis, and MP2 in a quadruple-zeta one, in the DFT code (21 atoms): 426 s on 16 vCPUs (AMD EPYC).", "CCSD(T) in a triple-zeta basis, and MP2 in a quadruple-zeta one, in the DFT code (10 atoms): 11 s on 8 vCPUs (AMD EPYC).", "search for the saddle point, with the learned potential OrbMol-v2 (31 atoms): 1,412 s on 4 vCPUs (AMD EPYC).", "PBE0-D3(BJ) saddle search and vibrations, in the DFT code (31 atoms): 326 s on 16 vCPUs (Intel Xeon)."]}